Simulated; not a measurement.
{"film": "amorphous InGaZnO₄ (cooled at 3 K/ps)", "defect": "one added H", "method": "Plane-wave PAW DFT in VASP 6.6.1, with the potentials In_d, Ga_d_GW, Zn, O and H, at 450 eV, in a periodic amorphous cell of about 72 metal atoms, made self-consistent at the one k-point (¼, ¼, ¼). Each run begins with a rough one in PBEsol, which in a charged cell gives a BRMIX warning, as it starts from neutral atoms. Every run is a single point at a structure that r²SCAN relaxed in our DFT code, in a cell that a learned potential had quenched. A defect's structure is a minimum from a search about one site. It needn't be the lowest there, nor its charge the stable one. The cell has one defect for about 100 O, and a uniform background cancels any charge. Its O are matched to the perfect film's by the least movement, which also names any vacant site, and a distance from the defect is from the nearest of that site and its H. r²SCAN and LAK are meta-GGAs, and HSE06 is a screened hybrid. A shift is a core electron's binding energy, as XPS sees it, less its element's mean in the perfect cell. An initial-state shift has no hole, and is that of the depth of r²SCAN's 1s level, for the metals too. A shift with the hole comes from the cost in total energy of taking an electron from one atom's O 1s, In 3d, Ga 2p or Zn 2p shell and out of the cell, while the valence electrons relax, without spin, and the atoms and the other core electrons are held. That cost less the 1s level's depth is set against its mean over eight O, or two atoms of that metal, drawn at random from the perfect cell, and the difference is added to the initial-state shift. A defect's cell is aligned with the perfect one on the levels of the half of the atoms that lie furthest from the defect. The atoms described are any hydroxyl's O, the nearest metal to any H on metal and, where electrons are trapped, the nearby metal or pair of metals whose spheres gain most s electrons in r²SCAN. Beside an H, those must also match the metals that hold the electrons in our DFT code. If that leaves no O or no metal, the most changed one is added, which is that within 4 Å whose 1s level the defect moves most, up or down. In, Ga and Zn count as bonded to O within 2.65, 2.35 and 2.5 Å, and to H within 2.45, 2.2 and 2.25, and H to O within 1.3.", "film's_making": "The film is modelled by 8 cubic, periodic and stoichiometric cells of 168 atoms, with no surface and no hydrogen of their own. A learned potential cooled each from a melt, at 3 K/ps from 1,900 to 700 K, at no pressure. r²SCAN relaxed the cells to zero pressure, though a cube keeps a shear stress of about 1 GPa, and aged them: it put a vacancy (neutral, and +2) or a proton at each O, or a hydride beside each metal atom, relaxed, undid that and relaxed again, and kept any form that was over 0.04 eV lower with no O–O or metal–metal bond. A wider search can still find lower ones. A sputtered or ALD film isn't made so, and its structure may differ.", "known_errors": "An initial-state shift can have the wrong sign beside a defect: in our first 450 or so defects, r²SCAN's hole added 0.4 to 1.0 eV at a hydroxyl, and took 0.3 to 1.0 eV from a metal with trapped electrons, 0.2 ± 0.1 from a hydride's metal and 0.1 ± 0.2 from an O beside a vacancy. Beside a charged defect that was alone, with no free carriers, the shifts would be roughly 0.2 eV higher for each positive charge and lower for each negative one, which can be 100% of them, and that isn't added. The few drawn atoms leave the zero of the shifts with a hole unsure by about 0.04 eV, or 8% of a shift of 0.5 eV. In five defects' cells, a cutoff of 600 eV or four k-points moved r²SCAN's shifts by at most 0.01 eV, or 2% of their mean size. Between gases, such shifts were within about 5% of those of PySCF with all electrons, though each metal had only two or three gases. No larger cell was tried, and no second code has repeated a film.", "lab_check": "Against hydroxyls' measured O 1s shifts in eight crystalline hydroxides and oxyhydroxides, r²SCAN's were 14% (0.16 eV) off on average, mostly too small, which passes our bar of 25%. LAK's and HSE06's were 12% off. In amorphous InGaZnO₄, ZnGa₂O₄ and ZnAl₂O₄, seven separations of O 1s from a metal's line, less the same in that metal's own oxide, were 92% (0.23 eV) off in r²SCAN, which misses that bar, though the sources themselves scatter by 0.1 to 0.3 eV. The shifts of metal–metal bonds in GaSe and InSe had the right sign and were 33% too small, but are too few for a test. No shift at a vacancy or a hydride was checked.", "series": "XPS shifts: added H atoms in amorphous InGaZnO₄ (cooled at 3 K/ps)", "cell": {"name": "cell 8, site 156, from a search of the whole cell", "atoms_with_no_defect": "In24 Ga24 Zn24 O96", "side_Å": 12.8, "film's_density_g/cm³": 5.88}, "charge": "−1", "hydrogen_is": "a hydroxyl", "atoms_within_4_Å_of_the_defect_or_described_below,_by_their_numbers_in_this_cell,_xyz_in_Å": "H 168: 0.00 0.00 0.00; O 156: 0.50 -0.22 0.80; O 118: -0.23 1.83 -1.24; O 85: -2.25 -0.09 0.27; Zn 69: 1.50 1.57 1.14; In 18: 1.42 -2.14 0.50; In 9: -1.75 2.06 0.17; In 21: -1.39 -0.90 2.15; In 2: 0.77 0.46 -2.57; O 101: 1.77 -1.32 -1.68; Ga 32: -2.36 -0.71 -1.48; O 143: -0.73 -2.73 0.91; O 112: -1.04 -0.56 -2.74; O 131: -0.19 2.50 1.67; O 83: -0.13 0.17 3.56; O 84: 2.78 1.14 -2.03; Ga 36: 3.50 -0.45 -1.16; O 126: 2.58 0.71 2.66; Ga 43: 2.62 2.61 -0.73; O 114: 1.80 -2.11 2.65; O 134: 3.54 -1.76 0.21; Ga 35: 1.59 -0.53 3.61", "about_this_form": ["Unlike most, this form came from a search of the whole cell, and its H lies within 3.5 Å of the site.", "Its H is bonded as at charge +1, and metals nearby trap the two further electrons. Except in Ga-rich films with no In, such forms nearly always lie over their site's form at +1 in HSE06, even with the Fermi level at the conduction edge.", "The film doesn't go back once this defect is undone, so its changes include a lasting rearrangement."], "atoms": [{"line": "O 1s of atom 156", "is": "a hydroxyl's O", "neighbours_(and_how_many_O_each_metal_has)": "Zn at 2.08 Å (3 O), In at 2.15 Å (6 O), In at 2.43 Å (6 O); H at 0.968 Å", "from_the_defect_Å": 0.97, "in_the_perfect_film": "Zn at 1.97 Å (4 O), In at 2.10 Å (6 O), In at 2.27 Å (5 O), In at 2.45 Å (6 O)", "moved_from_there_Å": 0.25, "initial-state_shift_in_r²SCAN_eV": 0.91, "of_which_the_change_from_the_perfect_film_eV": 1.07, "shift_with_the_hole_eV": {"r²SCAN": 1.49, "LAK": 1.63, "HSE06": 1.48}}, {"line": "Ga 2p of atom 43", "is": "a metal with a share of the trapped electrons", "neighbours": "O at 1.91, 1.93 and 1.97 Å; nearest metal Zn at 2.42 Å", "from_the_defect_Å": 3.77, "in_the_perfect_film": "O at 1.83, 1.83, 1.84 and 1.88 Å; nearest metal Zn at 2.91 Å", "moved_from_there_Å": 0.28, "s_electrons_gained_in_r²SCAN": 0.13, "initial-state_shift_in_r²SCAN_eV": -0.1, "of_which_the_change_from_the_perfect_film_eV": -0.04, "shift_with_the_hole_eV": {"r²SCAN": -0.58, "LAK": -0.62, "HSE06": -0.64}}, {"line": "Zn 2p of atom 69", "is": "a metal with a share of the trapped electrons", "neighbours": "O at 2.00, 2.05 and 2.08 Å; nearest metal Ga at 2.42 Å", "from_the_defect_Å": 2.46, "in_the_perfect_film": "O at 1.97, 1.98, 2.01 and 2.07 Å; nearest metal Ga at 2.94 Å", "moved_from_there_Å": 0.47, "s_electrons_gained_in_r²SCAN": 0.09, "initial-state_shift_in_r²SCAN_eV": 0.51, "of_which_the_change_from_the_perfect_film_eV": 0.63, "shift_with_the_hole_eV": {"r²SCAN": -0.2, "LAK": -0.25, "HSE06": -0.28}}], "other_atoms_within_4_Å": {"columns": "the atom (and its neighbours), its distance from the defect in Å, its initial-state shift in r²SCAN, and the change in that from the perfect film, in eV", "rows": ["O 118 (In3) 2.22 -0.53 -0.02", "O 85 (In3Ga) 2.26 0.32 -0.06", "In 18 (6 O) 2.61 0.06 0.02", "In 9 (6 O) 2.71 -0.22 0.31", "In 21 (6 O) 2.72 0.39 0.02", "In 2 (6 O, was 5 O) 2.72 -0.14 0.13", "O 101 (In2Ga2) 2.77 -0.25 -0.06", "Ga 32 (4 O) 2.87 0.03 0.14", "O 143 (In2GaZn) 2.97 0.21 0.12", "O 112 (InGaZn) 2.98 -0.28 -0.24", "O 131 (In2Zn2) 3.01 -0.11 0.47", "O 83 (In2Ga) 3.57 -0.20 -0.04", "O 84 (InGa3, was InGa2) 3.62 0.27 0.07", "Ga 36 (5 O) 3.72 0.07 0.06", "O 126 (Ga2Zn) 3.77 -0.20 -0.23", "O 114 (In2Ga) 3.84 0.05 -0.15", "O 134 (In2GaZn) 3.96 -0.09 -0.15", "Ga 35 (4 O) 3.98 -0.06 -0.06"]}, "initial-state_shifts_in_r²SCAN_of_the_cell's_95_O_other_than_a_hydroxyl's": {"mean_change_from_the_perfect_film_of_the_11_within_4_Å_eV": -0.03, "greatest_eV": {"here": 0.79, "at_the_same_sites_in_the_perfect_film": 0.76}, "number_over_+0.8_eV": {"here": 0, "at_the_same_sites_in_the_perfect_film": 0}}, "rough_addition_to_the_shifts_beside_the_defect_if_it_were_alone,_with_no_background_or_free_carriers,_as_a_point_charge_in_the_film's_calculated_static_permittivity_eV": -0.21, "mean_seconds_for_one_hole_on_16_vCPUs,_with_the_last_two_starting_from_r²SCAN's_orbitals": {"the start in PBEsol": 333, "r²SCAN": 552, "LAK": 573, "HSE06": 2796}, "run_times": ["r²SCAN ground state, with core levels and field gradients, in VASP, 2 runs (168 to 169 atoms): 799 to 882 s each on 16 vCPUs (AMD EPYC).", "single points with a core hole in r²SCAN, then LAK, then HSE06, in VASP, 3 runs (169 atoms): 4,032 to 4,446 s each on 16 vCPUs (AMD EPYC, Intel Xeon).", "LAK ground state, with core levels and field gradients, in VASP (169 atoms): 1,089 s on 16 vCPUs (AMD EPYC).", "HSE06 ground state, with core levels and field gradients, in VASP (169 atoms): 2,339 s on 16 vCPUs (Intel Xeon)."]}